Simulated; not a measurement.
{"formula": "GdAg3Cl6", "space_group": "C2", "property": "band gap", "method": {"name": "HSE06, without phonons or spin–orbit coupling", "program": "dft", "known_error": "In our tests on 80 compounds of Cu or Ag, HSE06 missed the measured gap by 0.35 eV on average, and was usually too narrow."}, "notes": ["The least direct gap is taken within one spin.", "HSE06's band edges were sought on its k-mesh, at points where the ground state's bands lie at or near their edges, and where its own levels pointed to a narrower gap. So a place that symmetry doesn't fix is usually taken from those bands, and is only rough.", "HSE06 with spin–orbit coupling isn't set up here for magnets.", "Coordinates of k are in the reciprocal axes of the conventional cell.", "The remaining notes are on the crystal's structure and ground state.", "r²SCAN+rVV10 can choose the wrong magnetic order, or give one to a crystal that really has none."], "caution": "The crystal's structure or ground state is in some doubt; see the notes after the results.", "structure": {"cell": {"a": 6.753, "b": 11.695, "c": 6.624, "beta": 110.03}, "sites": [["Ag", "2a", 0, 0, 0], ["Ag", "2a", 0, 0.3356, 0], ["Ag", "2b", 0, 0.8364, 0.5], ["Gd", "2a", 0, 0.6649, 0], ["Cl", "4c", 0.243, 0.8288, 0.2497], ["Cl", "4c", 0.2464, 0.5039, 0.2496], ["Cl", "4c", 0.2545, 0.1678, 0.2443]], "relaxed_in": "r²SCAN+rVV10", "starting_structure": "a calculated one, made by putting other elements into a structure from the Materials Project or the Crystallography Open Database and relaxing it with the learned potential PET-OMat"}, "values": {"band_gap_eV": 3.8, "gap_type": "indirect", "valence_top_at": "near k = (0.33, 0, 0.33)", "conduction_bottom_at": "Γ", "least_direct_gap_eV": 3.89, "least_direct_gap_at": "Γ", "band_gap_with_spin_orbit_eV": null}, "ground_state": {"method": "r²SCAN+rVV10", "program": "dft", "energy_above_hull_meV_per_atom": 42, "band_gap_eV": 2.55, "magnetic_order": "ferromagnetic", "kind_of_order_is_decided_in_this_method": false}, "notes_on_the_results": {"notes": ["Both edges belong to the majority spin.", "The remaining notes are on the crystal's structure and ground state.", "The magnetic order is undecided, since the lowest states are too close to rank with confidence."]}, "run_times": {"this_property": ["HSE06 single point with band energies (10 atoms, 30 k-points, bands at 8 k-points, spin-polarised): 56 s on 16 vCPUs (Intel Xeon)."]}}